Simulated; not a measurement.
{"fragment": "SiH3", "formula": "SiH3", "covered_by": "F*, 14 in the cell, or 12.8 a nm²", "face": "Ir(211)", "about": "Part of a network of reactions for the thermal atomic layer deposition of Ir on itself. The slab was cut from the crystal at rev-vdW-DF2's lattice (a = 3.859 Å), and is 8.5 Å thick, with its lowest 50% of atoms held. It has (111) terraces three atoms wide, between (100) steps. In rev-vdW-DF2's tests of this slab with Cl, CO and an adatom, a finer k-mesh than the energies' moved an energy of adsorption by up to 0.008 eV (0.4%), a wider cell (where the site was the same) by 0.009 eV (0.5%), and more held layers by 0.02 eV (1.2%), where the percentages are of those energies' mean size.", "method": "Plane-wave PAW DFT in our DFT code. rev-vdW-DF2 made the structures and vibrations, from starts that learned potentials proposed, and r²SCAN+rVV10, optB88-vdW and RPBE are single points on those structures. optB88-vdW is close kin to rev-vdW-DF2, so their agreement shows little. RPBE has no dispersion, so it binds large fragments too weakly, to the slab and to each other. A star marks what is adsorbed. Energies are electronic, with no zero-point energy unless they say so. PET-MAD ran with D3 dispersion. The slab is Ir72, with its lowest 36 atoms held, in a cell of 1.09 nm² by 25 Å, with a dipole correction. Its k-mesh is 2×2 shifted for structures and 3×3 shifted for energies, which are extrapolated from a Gaussian smearing of 0.2 eV. Each energy had a search for lower electronic states. rev-vdW-DF2's also tested for a magnet, and the other methods have spin only where it found one. In a bond or a structure the slab's atoms are marked (s) and the layer's (l), and z is from the slab's highest atom under the layer alone. Atoms count as bonded within 1.22 times the sum of their covalent radii plus 0.1 Å, and hollows of different stacking aren't told apart. Wavenumbers are with the slab held still, so by the reduced mass the stretch of a bond to one of its atoms is too low, by up to about half where that atom is much the lighter. The layer is held still too, so the stretch of a heavy atom's bond to one of its light atoms can be several times too low. The layer's copies are spectators, and whatever the equation names is added to them. Every structure has that same count, which stay whole on the slab but are arranged anew, and its energy is taken against the layer alone, as its own search arranged it, which needn't be the lowest way. What is added can squeeze the spectators into the rest of a small cell, which can cost more than on a wide face at this coverage. Only a metal atom that is added, bare or in a complex, may bond to spectators, and not if one of its ligands is their like. Any other bond to one counts as another species, and so as another step. Whether such a layer would form, or last at a process's temperature, isn't tested here.", "the_layer_alone_in_rev-vdW-DF2": {"copies_by_their_bonds": {"F to 2 Ir": 8, "F to 1 Ir": 6}}, "known_errors": ["Against 9 binding energies of H, O and small molecules on Ru, Rh and Ir, derived from measurements, the mean absolute error was 0.33 eV (29% of the mean size) in rev-vdW-DF2, 0.49 (43%) in r²SCAN+rVV10, 0.33 (29%) in optB88-vdW and 0.29 (25%) in RPBE. In rev-vdW-DF2, all of them were too strong. RPBE's error is mostly that of NH₃ and two alkanes, which it binds too weakly or not at all. In rev-vdW-DF2, 7 differences between them of over 0.2 eV (0.61 on average) were 25% off, and 100% had the right sign. So rev-vdW-DF2 missed our pass mark (0.2 eV and 25%, with differences under 50% off and 85% right in sign). Trends between faces are barely tested. No measured case had a halogen, a precursor or a large ligand, or was on Mo or a compound.", "That check is of clean faces. Among spectators only two values were checked, water's binding among O on Ru and CO's barrier to burning among O on Rh (with 0.44 of a layer, against the measured 0.5), and the mean absolute error was 0.18 eV (20% of the mean size) in rev-vdW-DF2, 0.33 (37%) in r²SCAN+rVV10, 0.18 (21%) in optB88-vdW and 0.27 (30%) in RPBE. These are too few for a pass.", "A lower arrangement may exist. A fragment that is no step's reactant has seldom had such a start.", "Of 161 random states and tops on covered faces, a search twice as long from another seed found one lower by over 0.1 eV for 29 (18%), by 1.12 eV at most, and only a higher one for 25. It found one for 1 of the 2 that had none.", "In 14 random cases with no spin in the narrower cells, VASP's r²SCAN+rVV10 gave the saddles' heights over their two ends within 0.008 eV of this program's on average (1.0% of their mean size), and 0.04 eV at worst."], "search": "The learned potential PET-MAD relaxed 56 starts, and then 32 changes to the lowest. Some were set aside, as it bonded to a spectator (14 starts); a spectator rose out of contact with the slab (8 starts); it broke up (1 start). Another learned potential relaxed the lowest again. DFT relaxed 6 of the proposed structures.", "reaction": "SiH4(g) → SiH3* + 0.5 H2(g)", "its_energy_eV": {"covered": {"rev-vdW-DF2": -1.2, "r²SCAN+rVV10": -1.75, "optB88-vdW": -0.96, "RPBE": -0.01, "range": "1.74 eV, 178% of their mean size (0.79 eV without RPBE)", "signs": "too near zero to tell"}}, "in_rev-vdW-DF2": {"bonded": "Si to 3 Ir; H to 1 Ir (×2)", "bonds_to_the_slab_Å": {"Si1–Ir(s)": [2.3, 2.35, 2.44], "H3–Ir(s)": [1.66], "H4–Ir(s)": [1.7]}, "own_bonds_Å": {"Si1–H2": 1.48, "Si1–H3": 1.83, "Si1–H4": 1.73}, "bader_charge_e": 1.24, "bader_charges_e": {"Si1": 2.22, "H2": -0.53, "H3": -0.14, "H4": -0.31}, "work_function_eV": {"the_layer_alone": 7.7, "with_it": 7.0}, "wavenumbers_cm-1": "201 241 383 469 480 510 561 835 1139 1691 1890 2214", "to_the_nearest_spectators_Å": ["H3–F(l) 2.14", "H3–F(l) 2.28", "H4–F(l) 2.36"], "structure_Å": "Si1 0.00 0.00 1.39; H2 -0.17 -0.50 2.77; H3 -1.14 -1.20 0.61; H4 -0.72 1.56 1.55; Ir(s) -0.53 -0.60 -0.82; Ir(s) 1.88 0.18 0.07; Ir(s) -0.12 2.02 0.02; F(l) -3.20 -1.75 0.50; F(l) -1.07 -3.48 0.57; F(l) -0.39 3.83 0.99"}, "notes": ["On the clean face it relaxed to SiH* + 2 H*."], "doubts": ["Some of these results are doubtful; see the notes after them."], "notes_on_the_results": {"doubts": ["SiH3* has a pose 0.65 eV lower in rev-vdW-DF2 that counts as broken, though its Si–H distance is only 2.13 Å, so its energy depends on where a bond is taken to end.", "In rev-vdW-DF2 4 of 6 starts of SiH3* didn't stay as they were. The lowest of those became SiH* + 2 H*, 1.71 eV below the given state, which may be short-lived."]}, "run_times": ["a search for a fragment's layers with the learned potential PET-MAD (98 atoms): 3,313 s on 16 vCPUs (AMD EPYC).", "anneals by molecular dynamics, and relaxations with a learned potential, and not DFT (86 atoms): 99 s on one shared H100.", "relaxations with a learned potential, and not DFT, 2 runs (86 to 90 atoms): 2 to 4 s each on one shared H100.", "rev-vdW-DF2 relaxation of a slab in our DFT code, 11 runs (86 to 90 atoms): 66 to 588 s each on 16 vCPUs (AMD EPYC, AMD EPYC 9755).", "rev-vdW-DF2 single point on a slab in our DFT code, with a search for lower electronic states, 3 runs (86 to 90 atoms): 36 to 692 s each on 16 vCPUs (AMD EPYC).", "a search for a fragment's poses with the learned potential PET-MAD (76 atoms): 148 s on 16 vCPUs (AMD EPYC).", "a search for a fragment's poses among spectators with the learned potential PET-MAD (90 atoms): 298 s on 16 vCPUs (Intel Xeon).", "r²SCAN+rVV10 single point on a slab in our DFT code, with a search for lower electronic states, 2 runs (86 to 90 atoms): 187 to 964 s each on 16 vCPUs (AMD EPYC, Intel Xeon).", "optB88-vdW single point on a slab in our DFT code, with a search for lower electronic states, 2 runs (86 to 90 atoms): 60 to 63 s each on 16 vCPUs (AMD EPYC).", "RPBE single point on a slab in our DFT code, with a search for lower electronic states, 2 runs (86 to 90 atoms): 39 to 53 s each on 16 vCPUs (AMD EPYC).", "rev-vdW-DF2 force constants of an adsorbate by finite differences in our DFT code (90 atoms): 427 s on 16 vCPUs (AMD EPYC)."]}